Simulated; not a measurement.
{"formula": "Na2Pd3In", "space_group": "R-3m", "property": "optical response and colour of a metal", "method": {"name": "r²SCAN", "program": "dft", "known_error": "In our tests on 21 metals, its reflectance near 633 nm missed the measured one by 4 percentage points in the median, but by 19 to 28 in copper, TiN and AuAl₂, and in an earlier test by 38 in VN."}, "notes": ["The spectrum is that of independent particles, without local fields or spin–orbit coupling. The free electrons' damping isn't calculated, but taken as 0.1 eV. The transitions between bands are smeared by 0.1 eV, and their lifetimes, which would smooth peaks and dips, are left out.", "A reflectance is a flat surface's at normal incidence, and the colour is that of its mirror reflection in daylight. They and ε are means over polarisations. The film is free-standing and has that mean ε, and the sunlight is AM1.5G. The sphere is far smaller than the wavelength, and a value for a range is a mean over photon energy.", "The lowest plasmon is taken as the first energy at which ε₁ rises through zero with an ε₂ under 2, or under 5 if that zero is sharp. The strongest peak of energy loss can lie far higher."], "structure": {"cell": {"a": 5.546, "c": 12.959}, "sites": [["Na", "6c", 0, 0, 0.3803], ["Pd", "9d", 0.5, 0, 0.5], ["In", "3a", 0, 0, 0]], "relaxed_in": "r²SCAN", "starting_structure": "a calculated one from the Alexandria database"}, "values": {"unscreened_plasma_energy_of_free_electrons_eV": 4.81, "least_unscreened_plasma_energy_over_polarisations_eV": 4.17, "polarisation_of_plasmon_and_onset": "along c", "lowest_plasmon_eV": 7.32, "interband_onset_eV": null, "reflectance_percent": {"450 nm": 57, "550 nm": 56, "633 nm": 59, "650 nm": 59}, "permittivity_at_633_nm": {"ε1": -6.9, "ε2": 15}, "interband_ε2": {"0.5 eV": 22, "0.75 eV": 21, "1 eV": 20, "1.25 eV": 26, "1.5 eV": 23, "2 eV": 14, "3 eV": 8.3, "5 eV": 2.9}, "plasmonic_quality_−ε1/ε2_at_633_nm": 0.47, "colour_CIELAB": {"L*": 80, "a*": 1, "b*": 0, "C*": 1}, "sunlight_absorbed_by_an_opaque_piece_percent": 38, "daylight_through_a_10_nm_film_percent": 32, "width_of_hyperbolic_range_eV": 0.0, "absorption_of_a_small_sphere_in_water_um2_per_um3": {"400 to 700 nm": 24, "700 to 1350 nm": 6.2}, "mean_interband_ε2_from_800_to_2500_nm": 23}, "ground_state": {"method": "r²SCAN", "program": "dft", "energy_above_hull_meV_per_atom": 23, "magnetic_order": "none"}, "notes_on_the_results": {"notes": ["The free electrons' plasma energy is 4.81 eV (4.2 across c and 5.9 along c). The plasmon is given for light polarised along c, where the crystal conducts best. That polarisation's ε₁ first rises through zero at 2.08 eV, but with an ε₂ of 13 that is too damped to count as a plasmon. The lowest zero that is sharp, or has little loss, is the plasmon at 7.32 eV. By axis, the lowest plasmons are: 6.25 eV (a zero at 0.97 eV is too damped) across c and 7.32 eV (a zero at 2.08 eV is too damped) along c.", "Up to 8 eV, the mean ε₂ of the transitions between bands has a local peak of 29 at 1.4 eV. For light polarised along c, the ε₂ of the transitions between bands is already over 1 at 0.3 eV, the lowest energy that is looked at, so no onset is given. A clear window, in which it stays under 1 just above the plasmon, is looked for only where the plasmon lies under 5 eV.", "At 633 nm, by axis, ε is −9.9 + 16i across c and −0.85 + 13i along c. Depending on the polarisation, it reflects 65% across c and 48% along c, a contrast of 17 points.", "The absorption of a small sphere of it in water has no strong, clear peak between 0.5 and 5 eV, but rises to 125 μm² per μm³ by 5 eV. The sphere's plasmon needs ε₁ near −3.5 and a small ε₂.", "From 6.26 eV to 7.31 eV, ε₁ is negative for one polarisation and positive for another, and that is the widest of several such stretches. But to count as hyperbolic it has to be larger in size than ε₂ in both, and no such range is 0.05 eV wide. Within that stretch it comes nearest at 6.85 eV, where ε is 0.66 + 1.8i across c and −0.51 + 1.3i along c.", "The remaining notes are on the crystal's structure and ground state.", "The crystal lies 23 meV per atom above another structure of this formula, one from our own calculations in space group P4_332."]}, "run_times": {"this_property": ["r²SCAN single point with independent-particle optics (6 atoms, 8×8×8 k-mesh, 93 bands, k·p interpolation between the k-points): 65 s on 4 vCPUs (Intel Xeon)."]}}